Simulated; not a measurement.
{"formula": "BaZn4Sn3", "space_group": "P4/mmm", "property": "optical response and colour of a metal", "method": {"name": "r²SCAN", "program": "dft", "known_error": "In our tests on 21 metals, its reflectance near 633 nm missed the measured one by 4 percentage points in the median, but by 19 to 28 in copper, TiN and AuAl₂, and in an earlier test by 38 in VN."}, "notes": ["The spectrum is that of independent particles, without local fields or spin–orbit coupling. The free electrons' damping isn't calculated, but taken as 0.1 eV. The transitions between bands are smeared by 0.1 eV, and their lifetimes, which would smooth peaks and dips, are left out.", "A reflectance is a flat surface's at normal incidence, and the colour is that of its mirror reflection in daylight. They and ε are means over polarisations. The film is free-standing and has that mean ε, and the sunlight is AM1.5G. The sphere is far smaller than the wavelength, and a value for a range is a mean over photon energy. The dip is the lowest clear local minimum from 390 to 750 nm, and its place is only rough.", "The lowest plasmon is taken as the first energy at which ε₁ rises through zero with an ε₂ under 2, or under 5 if that zero is sharp. The strongest peak of energy loss can lie far higher. Over 8 eV ε₁ often grazes zero, so the plasmon can be many eV wide, and another zero could have counted. Its energy hasn't been tested against measurement.", "The remaining notes are on the crystal's structure and ground state.", "r²SCAN puts grey tin, the reference for Sn, about 0.1 eV per atom too far below white tin, the metal (against the real difference in Mehl et al., arXiv:2010.07168). So a metal's formation energy can be about 0.1 eV too high for each Sn atom, as our fit to measured intermetallics also finds, with a wide scatter. That changes its energy above the hull only where elemental Sn is a competing phase."], "values": {"unscreened_plasma_energy_of_free_electrons_eV": 4.07, "least_unscreened_plasma_energy_over_polarisations_eV": 3.25, "polarisation_of_plasmon_and_onset": "across c", "lowest_plasmon_eV": 11.76, "interband_onset_eV": null, "reflectance_percent": {"450 nm": 60, "550 nm": 55, "633 nm": 57, "650 nm": 57}, "permittivity_at_633_nm": {"ε1": -0.27, "ε2": 20}, "dip_in_reflectance": {"wavelength_nm": 570, "reflectance_percent": 55}, "interband_ε2": {"0.5 eV": 46, "0.75 eV": 39, "1 eV": 36, "1.25 eV": 40, "1.5 eV": 23, "2 eV": 20, "3 eV": 22, "5 eV": 4.9}, "plasmonic_quality_−ε1/ε2_at_633_nm": 0.01, "colour_CIELAB": {"L*": 79, "a*": 2, "b*": -4, "C*": 5}, "sunlight_absorbed_by_an_opaque_piece_percent": 39, "daylight_through_a_10_nm_film_percent": 22, "width_of_hyperbolic_range_eV": 0.0, "absorption_of_a_small_sphere_in_water_um2_per_um3": {"400 to 700 nm": 11, "700 to 1350 nm": 4.7}, "mean_interband_ε2_from_800_to_2500_nm": 37}, "structure": {"cell": {"a": 4.868, "c": 8.13}, "sites": [["Ba", "1a", 0, 0, 0], ["Zn", "4i", 0, 0.5, 0.3325], ["Sn", "1b", 0, 0, 0.5], ["Sn", "2h", 0.5, 0.5, 0.1768]], "relaxed_in": "r²SCAN", "starting_structure": "a calculated one from the Open Quantum Materials Database"}, "ground_state": {"method": "r²SCAN", "program": "dft", "energy_above_hull_meV_per_atom": 57, "magnetic_order": "none"}, "notes_on_the_results": {"notes": ["The free electrons' plasma energy is 4.07 eV (4.4 across c and 3.3 along c). The plasmon is given for light polarised across c, where the crystal conducts best. That polarisation's ε₁ first rises through zero at 1.03 eV, but with an ε₂ of 44 that is too damped to count as a plasmon. The lowest zero that is sharp, or has little loss, is the plasmon at 11.76 eV.", "For light polarised across c, the ε₂ of the transitions between bands is already over 1 at 0.3 eV, the lowest energy that is looked at, so no onset is given. A clear window, in which it stays under 1 just above the plasmon, is looked for only where the plasmon lies under 5 eV.", "At 633 nm, by axis, ε is −7.3 + 22i across c and 14 + 16i along c. Depending on the polarisation, it reflects 62% across c and 46% along c, a contrast of 17 points by the unrounded values.", "The absorption of a small sphere of it in water has no strong, clear peak between 0.5 and 5 eV, but rises to 93 μm² per μm³ by 5 eV. The sphere's plasmon needs ε₁ near −3.5 and a small ε₂.", "From 1.30 eV to 2.95 eV, ε₁ is negative for one polarisation and positive for another, and that is the widest of several such stretches. But to count as hyperbolic it has to be larger in size than ε₂ in both, and no such range is 0.05 eV wide. Within that stretch it comes nearest at 1.53 eV, where ε is −15 + 28i across c and 6.3 + 12i along c."]}, "run_times": {"this_property": ["r²SCAN single point with independent-particle optics (8 atoms, 300 k-points, 75-point k-mesh for the optics, 110 bands, k·p interpolation between the k-points): 51 s on 4 vCPUs (AMD EPYC)."]}}